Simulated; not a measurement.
{"formula": "CrIr", "space_group": "Pnma", "property": "electric field gradients and quadrupole couplings", "method": {"name": "r²SCAN", "program": "dft", "known_error": "These runs use the DFT code's usual PAW data, as the ground state did."}, "notes": ["The gradients are for atoms at rest. Vzz is the tensor's principal value of largest size. A coupling is the size of eQVzz/h, for the isotope's tabulated quadrupole moment Q (Stone, IAEA, INDC(NDS)-0833, 2021).", "Spin–orbit coupling is left out, which can move the gradients at and beside Ir. In our tests it moved some heavy elements' by next to nothing, and Bi's in Bi₂Se₃ by over half.", "The gradients are those of the magnetic state, whose order, uneven filling of the orbitals or slight distortion can give a site a gradient or an asymmetry that the structure's symmetry forbids. Where it makes a site's atoms differ, the largest is given. An NQR line leaves out the hyperfine field of that order, which would split it.", "The remaining notes are on the crystal's structure and ground state.", "r²SCAN puts the magnetic metals Cr, Fe and Co too low in energy beside many of their compounds, so one that has been made can seem unstable, most of all where that element is among its competing phases.", "r²SCAN can give a metal moments that are too large, or that the real one lacks, and can choose the wrong order."], "caution": "Some of these results are doubtful; see the notes after them.", "structure": {"cell": {"a": 4.734, "b": 4.294, "c": 5.334}, "sites": [["Cr", "4c", 0.0922, 0.25, 0.127], ["Ir", "4c", 0.0933, 0.25, 0.6338]], "relaxed_in": "r²SCAN", "starting_structure": "a calculated one from the Alexandria database"}, "values": {"sites": {"Cr": {"Vzz_1e21_V_per_m2": 1.44, "asymmetry": 0.61, "isotope": "53Cr", "quadrupole_coupling_size_MHz": 5.22, "highest_NQR_line_MHz": 2.76}, "Ir": {"Vzz_1e21_V_per_m2": 4.93, "asymmetry": 0.58, "Vzz_axis": "at 70° to its shortest bond (to Cr)", "isotope": "191Ir", "quadrupole_coupling_size_MHz": 97.3, "highest_NQR_line_MHz": 51.3}}}, "ground_state": {"method": "r²SCAN", "program": "dft", "energy_above_hull_meV_per_atom": 80, "magnetic_order": "antiferromagnetic"}, "notes_on_the_results": {"notes": ["By Löwdin's projections in the DFT code, Ir's d orbitals hold 7.93 electrons, and dxy + dx²−y² − (dxz + dyz)/2 − dz² is −0.02, with z along the axis of Vzz. These counts move charge from anions to cations, so they compare only between sites with like neighbours, and to about 0.03 electron. A positive imbalance makes Vzz more positive, but uneven p orbitals, which aren't counted, often outweigh it.", "The gradient at Ir is less sure than the known error says.", "At Cr, a coarser mesh of k-points may change the gradient by up to a quarter, or by 0.04 × 10²¹ V/m² where it is small.", "The remaining notes are on the crystal's structure and ground state.", "The crystal lies 80 meV per atom above another structure of this formula, one built by analogy with a form of WIr, in space group Pmma.", "In its magnetic order, a distortion shifts atoms by up to 0.01 Å, which is averaged out in the structure that is given."]}, "run_times": {"this_property": ["r²SCAN single point with electric field gradients (16 atoms, 880 k-points, spin-polarised): 4.1 min on 16 vCPUs (Intel Xeon).", "r²SCAN single point with electric field gradients on a coarser k-mesh as a check (16 atoms, 432 k-points, spin-polarised): 69 s on 16 vCPUs (Intel Xeon).", "r²SCAN single point (16 atoms, 432 k-points, spin-polarised): 70 s on 16 vCPUs (Intel Xeon).", "Together these used 1.7 vCPU-hours."]}}